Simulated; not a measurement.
{"reaction": "Sn(guan)2 → Sn(guan) + guan", "what": "Loss of guan from bis(N,N'-diisopropyl-2-dimethylamidoguanidinato)tin as a radical, in the gas", "ligands": {"guan": "N,N'-diisopropyl-2-dimethylamidoguanidinato"}, "about": "Each species is calculated as one uncharged molecule in vacuum, in its lowest form found, whatever its form in a real solid, liquid or vapour. Molecules are chosen to fill series, and some have never been made.", "series": ["Loss of guan from M(guan)2 as a radical, in the gas", "Loss of X from SnX2 as a radical, in the gas"], "method": {"program": "The DFT code, in Gaussian basis sets, with all electrons and scalar relativity (X2C).", "structures": "Shapes, conformers and spins were searched with the learned potential OrbMol-v2. The lowest few of each spin were then relaxed in PBE0-D3(BJ), which also gave the harmonic vibrations. That used x2c-TZVPPall on C and H, and the energies' basis on other atoms.", "energies": "Single points on those structures, each with a search for lower electronic states, in x2c-TZVPPall (quadruple zeta from K on) with added diffuse functions, and with no counterpoise correction. Open shells are unrestricted, and so is a singlet where that lowers it. Each species has the spin that is lowest in ωB97M-V, which is the main method. ωB97M(2) is a double hybrid.", "thermal_terms": "An ideal gas at 1 bar, of rigid rotors with PBE0-D3(BJ)'s unscaled harmonic vibrations. The entropy of modes under about 100 cm⁻¹ is damped by Grimme's formula. Only one conformer counts, so entropies and free energies of floppy molecules are rough. All the methods share these terms, and the spin–orbit shift.", "charges_and_bond_orders": "Intrinsic charges and spin populations come from the DFT code's own form of intrinsic atomic orbitals, and bond orders are Wiberg–Mayer indices in similar orbitals.", "spin_orbit_coupling": "Its shift is that of self-consistent two-component PBE0, in a triple-zeta basis with spin–orbit core potentials on heavy atoms. A light degenerate radical has its first-order lowering instead, and a free F, Cl or Br atom has its hydride's shift plus that lowering (an atom's from the DFT code's built-in PBE atom)."}, "check_against_measurements": "This reaction counts as unchecked, as the check had too few cases like it. On 36 measured main-group bond enthalpies (nearly all to H, halogens or alkyls, and none of them to Ga or In), ωB97M-V is off by a mean of 10 kJ/mol (3.1%), and passes the marks that were set beforehand.", "check_of_the_search": "Of 139 random reactions that were searched again, with 2.5 times the effort and other random starts, 0 of 263 species and 2 of 32 saddles came out over 4 kJ/mol lower. The largest fall in a barrier was 41 kJ/mol (13%). The reaction enthalpies moved by a mean of 0.1 kJ/mol (0.04%). That leaves out 1 whose repeat hadn't ended.", "products_less_reactants": {"enthalpy_at_298_K_kJ_per_mol": {"ωB97M-V": 301.0, "PBE0-D3(BJ)": 283.8, "r²SCAN-D4": 271.7, "ωB97M(2)": 305.9}, "agreement": "The 4 values agree on its sign. They span 34 kJ/mol, or 11% of ωB97M-V's.", "its_parts_kJ_per_mol": {"ωB97M-V electronic energy": 312.6, "spin–orbit shift": -1.2, "PBE0-D3(BJ) zero-point energy": -10.7, "heating to 298 K": 0.3}, "PBE0-D3(BJ)_entropy_at_298_K_J_per_mol_K": 239, "ωB97M-V_Gibbs_energy_at_1_bar_kJ_per_mol": {"298 K": 230, "500 K": 180, "700 K": 131}, "D3(BJ)_dispersion's_part_of_PBE0's_value_kJ_per_mol": 42.2}, "the_broken_bond_in_PBE0-D3(BJ)": {"ligand": "guan", "binds": "by 2 of its 2 possible donor atoms", "distances_Å": {"Sn–N": [2.207, 2.383]}, "sum_of_those_bonds'_orders": 0.95, "ligand's_intrinsic_charge_e": -0.33, "ligand's_Bader_charge_e": -0.6, "electronic_energy_to_part_the_unrelaxed_fragments_kJ_per_mol": 375, "their_relaxation_afterwards_kJ_per_mol": {"the rest": -16, "the ligand": -65}}, "ceilings_on_the_rate": {"method": "A rough ceiling, as no path was searched: the equilibrium constant, times the rate at which the two products would rejoin if every collision of hard spheres 5 Å across did so, and at most kT/h. A barrier to rejoining, a change of spin or the need to line up makes the real rate lower, perhaps by powers of ten. It's the forward rate alone, in the high-pressure limit, so a small molecule at a reactor's pressure can be far slower, and a surface far faster. The rates aren't checked against measurements, and an error of 10 kJ/mol changes one 8-fold at 300 °C. The methods share their entropies, whose error can be tenfold too, and isn't in the spread.", "200 °C": {"log10_of_the_rate_per_s": {"ωB97M-V": -11.0, "PBE0-D3(BJ)": -9.1, "r²SCAN-D4": -7.8, "ωB97M(2)": -11.6}, "spread_across_methods_in_powers_of_ten": 3.8, "in_ωB97M-V": {"set_by": "the products' parting", "ΔH_kJ_per_mol": 299, "log10_of_the_prefactor_of_exp(−ΔH/RT)_per_s": 22.0}}, "300 °C": {"log10_of_the_rate_per_s": {"ωB97M-V": -5.2, "PBE0-D3(BJ)": -3.7, "r²SCAN-D4": -2.6, "ωB97M(2)": -5.7}, "spread_across_methods_in_powers_of_ten": 3.1, "in_ωB97M-V": {"set_by": "the products' parting", "ΔH_kJ_per_mol": 298, "log10_of_the_prefactor_of_exp(−ΔH/RT)_per_s": 21.9}}, "400 °C": {"log10_of_the_rate_per_s": {"ωB97M-V": -1.2, "PBE0-D3(BJ)": 0.2, "r²SCAN-D4": 1.1, "ωB97M(2)": -1.6}, "spread_across_methods_in_powers_of_ten": 2.7, "in_ωB97M-V": {"set_by": "the products' parting", "ΔH_kJ_per_mol": 297, "log10_of_the_prefactor_of_exp(−ΔH/RT)_per_s": 21.8}}}, "species": [{"species": "Sn(guan)2", "name": "bis(N,N'-diisopropyl-2-dimethylamidoguanidinato)tin", "formula": "C18H40N6Sn", "spin": "singlet", "spins_tried": ["singlet", "triplet"], "starts_relaxed": {"by the learned potential": 54, "by DFT, until clearly higher": 5}, "in_PBE0-D3(BJ)": {"bonds_to_the_centre": [{"ligand": "guan", "count": 2, "binds": "by 2 of its 2 possible donor atoms", "distances_Å": {"Sn–N": [2.207, 2.383]}, "sum_of_those_bonds'_orders": 0.95, "ligand's_intrinsic_charge_e": -0.33}], "angles_degrees": {"N–Sn–N": [58, 93, 100, 137]}, "centre's_charge_e": {"intrinsic": 0.66, "Bader": 1.21}, "dipole_moment_D": 2.06, "highest_filled_level_eV": -5.27, "orbital_gap_eV": 4.99, "zero_point_energy_kJ_per_mol": 1523.2, "entropy_at_298_K_J_per_mol_K": 819, "strongest_harmonic_infrared_bands_[cm⁻¹,km/mol]": [[1223, 217], [1543, 801], [1571, 669], [2999, 354], [3041, 272]], "atoms_Å": "Sn 0.000 0.000 0.000; C -1.870 3.235 -1.096; C -0.484 2.955 -1.661; C 0.571 3.790 -0.953; N -0.156 1.546 -1.567; C -0.115 0.724 -2.611; N 0.082 1.184 -3.898; C 1.083 2.167 -4.211; C -0.564 0.568 -5.022; N -0.263 -0.558 -2.302; C 0.437 -1.588 -3.054; C 1.951 -1.415 -2.980; C 0.028 -2.948 -2.520; H -2.101 4.301 -1.163; H -2.627 2.685 -1.654; H -1.914 2.925 -0.051; H -0.501 3.239 -2.718; H 0.335 4.854 -1.014; H 1.561 3.631 -1.385; H 0.619 3.510 0.100; H 1.824 1.746 -4.902; H 1.602 2.470 -3.305; H 0.655 3.058 -4.684; H -1.001 1.342 -5.662; H -1.367 -0.079 -4.675; H 0.126 -0.023 -5.638; H 0.152 -1.560 -4.112; H 2.257 -0.444 -3.375; H 2.287 -1.477 -1.942; H 2.464 -2.191 -3.553; H 0.258 -3.024 -1.454; H 0.560 -3.746 -3.040; H -1.043 -3.109 -2.650; C -3.114 -2.412 -0.282; C -3.297 -0.907 -0.173; C -3.564 -0.291 -1.540; N -2.138 -0.303 0.454; C -2.205 0.534 1.486; N -3.287 0.553 2.343; C -3.874 -0.655 2.857; C -3.764 1.776 2.923; N -1.146 1.322 1.618; C -0.678 1.718 2.937; C 0.498 2.663 2.775; C -0.287 0.513 3.787; H -2.233 -2.635 -0.884; H -2.970 -2.867 0.700; H -3.980 -2.879 -0.755; H -4.175 -0.706 0.449; H -2.695 -0.427 -2.185; H -4.433 -0.761 -2.007; H -3.762 0.777 -1.446; H -3.354 -1.521 2.454; H -4.938 -0.738 2.606; H -3.785 -0.683 3.950; H -4.854 1.829 2.823; H -3.523 1.863 3.991; H -3.333 2.625 2.396; H -1.457 2.267 3.479; H 1.299 2.180 2.209; H 0.200 3.566 2.241; H 0.899 2.956 3.747; H 0.520 -0.043 3.303; H 0.057 0.825 4.776; H -1.131 -0.165 3.921"}}, {"species": "Sn(guan)", "name": "(N,N'-diisopropyl-2-dimethylamidoguanidinato)tin", "formula": "C9H20N3Sn", "spin": "doublet", "⟨S²⟩_in_ωB97M-V": 0.754, "spins_tried": ["doublet", "quartet"], "starts_relaxed": {"by the learned potential": 66, "by DFT, until clearly higher": 4}, "in_PBE0-D3(BJ)": {"bonds_to_the_centre": [{"ligand": "guan", "count": 1, "binds": "by 2 of its 2 possible donor atoms", "distances_Å": {"Sn–N": [2.217, 2.217]}, "sum_of_those_bonds'_orders": 1.17, "ligand's_intrinsic_charge_e": -0.24}], "angles_degrees": {"N–Sn–N": [60]}, "centre's_charge_e": {"intrinsic": 0.24, "Bader": 0.58}, "centre's_intrinsic_spin_population": 0.95, "dipole_moment_D": 4.26, "highest_filled_level_eV": -3.66, "orbital_gap_eV": 2.62, "zero_point_energy_kJ_per_mol": 760.1, "entropy_at_298_K_J_per_mol_K": 546, "strongest_harmonic_infrared_bands_[cm⁻¹,km/mol]": [[1520, 356], [1591, 365], [3009, 114], [3019, 94], [3121, 130]], "atoms_Å": "Sn 0.000 0.000 0.000; C 1.313 -3.090 -1.213; C 1.203 -3.118 0.301; C 2.567 -2.930 0.953; N 0.265 -2.086 0.704; C -0.028 -1.788 1.970; N -0.042 -2.706 2.984; C -0.425 -4.074 2.761; C 0.346 -2.356 4.324; N -0.305 -0.495 2.139; C -1.255 0.016 3.110; C -1.327 1.523 2.951; C -2.629 -0.620 2.947; H 1.719 -2.130 -1.545; H 1.978 -3.877 -1.570; H 0.334 -3.225 -1.675; H 0.823 -4.107 0.580; H 2.495 -2.978 2.041; H 2.976 -1.954 0.682; H 3.265 -3.703 0.624; H 0.433 -4.758 2.759; H -0.947 -4.159 1.811; H -1.108 -4.393 3.554; H 0.866 -1.401 4.318; H -0.510 -2.292 5.007; H 1.032 -3.115 4.713; H -0.903 -0.187 4.129; H -0.341 1.974 3.070; H -1.704 1.780 1.956; H -2.003 1.962 3.687; H -3.336 -0.212 3.674; H -3.012 -0.424 1.943; H -2.583 -1.701 3.087"}}, {"species": "guan", "name": "the neutral radical of the N,N'-diisopropyl-2-dimethylamidoguanidinato ligand", "formula": "C9H20N3", "smiles": "CC(C)[N]C(=NC(C)C)N(C)C", "spin": "doublet", "⟨S²⟩_in_ωB97M-V": 0.786}], "run_times": ["search over shapes, conformers and spins, with the learned potential OrbMol-v2, 3 runs (32 to 65 atoms): 256 to 1,578 s each on 4 vCPUs (AMD EPYC).", "PBE0-D3(BJ) relaxations and vibrations, in the DFT code (65 atoms): 2,890 s on 32 vCPUs (AMD EPYC).", "single points in four functionals, with PBE0's charges and bond orders, in the DFT code (65 atoms): 719 s on 32 vCPUs (AMD EPYC).", "PBE0-D3(BJ) relaxations and vibrations, in the DFT code, 2 runs (32 to 33 atoms): 231 to 1,207 s each on 16 vCPUs (AMD EPYC).", "single points in four functionals, with PBE0's charges and bond orders, in the DFT code, 2 runs (32 to 33 atoms): 90 to 388 s each on 16 vCPUs (AMD EPYC).", "PBE0 single points without and with spin–orbit coupling, in the DFT code (65 atoms): 64 s on 32 vCPUs (AMD EPYC).", "PBE0 single points without and with spin–orbit coupling, in the DFT code (33 atoms): 243 s on 16 vCPUs (AMD EPYC).", "PBE0 single points without and with spin–orbit coupling, in the DFT code (32 atoms): 229 s on 8 vCPUs (AMD EPYC).", "PBE0-D3(BJ) single points of the two unrelaxed fragments, in the DFT code (33 atoms): 32 s on 16 vCPUs (AMD EPYC)."]}